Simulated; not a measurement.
{"step": "AlH(CH3)2* → Al(CH3)2* + H*", "covered_by": "Al*, 24 in the cell, or 17.2 a nm²", "face": "Al₃Ta(110)", "about": "Part of a network of reactions for the thermal atomic layer deposition of Al3Ta on itself. The slab was cut from the crystal at rev-vdW-DF2's lattice (a = 3.846, c = 8.550 Å), and is 8.1 Å thick, with its lowest 57% of atoms held and Al outermost. In rev-vdW-DF2 it had the lowest surface energy of 23 endings of 9 low-index faces that aren't polar, each in its smallest cell, at chemical potentials midway between those of the film's equilibria with its two neighbouring solids. In rev-vdW-DF2's tests of this slab with Cl, CO and an adatom, a finer k-mesh than the energies' moved an energy of adsorption by up to 0.01 eV (0.7%), a wider cell (where the site was the same) by 0.01 eV (0.6%), and more held layers by 0.04 eV (2.3%), where the percentages are of those energies' mean size.", "method": "Plane-wave PAW DFT in our DFT code. rev-vdW-DF2 made the structures and vibrations, from starts that learned potentials proposed, and r²SCAN+rVV10, optB88-vdW and RPBE are single points on those structures. optB88-vdW is close kin to rev-vdW-DF2, so their agreement shows little. RPBE has no dispersion, so it binds large fragments too weakly, to the slab and to each other. A star marks what is adsorbed. Energies are electronic, with no zero-point energy unless they say so. PET-MAD ran with D3 dispersion. The slab is Al66Ta18, with its lowest 48 atoms held, in a cell of 1.40 nm² by 27.5 Å, with a dipole correction. Its k-mesh is 2×2 shifted for structures and 3×3 for energies, which are extrapolated from a Gaussian smearing of 0.2 eV. Each energy had a search for lower electronic states. rev-vdW-DF2's also tested for a magnet, and the other methods have spin only where it found one. In a bond or a structure the slab's atoms are marked (s) and the layer's (l), and z is from the slab's highest atom under the layer alone. Atoms count as bonded within 1.22 times the sum of their covalent radii plus 0.1 Å, and hollows of different stacking aren't told apart. Wavenumbers are with the slab held still, so by the reduced mass the stretch of a bond to one of its atoms is too low, by up to about half where that atom is much the lighter. The layer is held still too, so the stretch of a heavy atom's bond to one of its light atoms can be several times too low. The layer serves as the surface. Its atoms stay near their places in the lowest arrangement found in which all touch the slab, and none of the slab's moves by over about 1.8 Å. Each energy is taken against that layer alone. Whatever the equation names is added to the whole layer. Whether such a layer would form, or last at a process's temperature, isn't tested here. Each reactant and product is at its lowest found, in a cell of its own with the whole layer.", "the_layer_alone_in_rev-vdW-DF2": {"copies_by_their_bonds": {"Al to 1 Al": 12, "Al to 5 Al": 6, "Al to 4 Al and 1 Ta": 6}, "contacts_of_bonding_length_between_copies": {"Al–Al": 72}}, "search": "The learned potential PET-MAD began 18 scans and 40 guesses with the bonds half made, and refined the lowest. DFT tried 2 of its lowest paths, and a lower one may exist. Moves between sites are taken to be faster than the step.", "known_errors": ["Against 15 barriers of small molecules on Ru, Rh, Ir and NiAl, derived from measurements (three are those of functionals that match molecular beams, one of them RPBE), the mean absolute error was 0.41 eV (46% of the mean size) in rev-vdW-DF2, 0.50 (55%) in r²SCAN+rVV10, 0.35 (39%) in optB88-vdW and 0.16 (18%) in RPBE. On average rev-vdW-DF2 put the 7 from the gas 0.56 eV (77%) too low, the 5 splittings on the surface 0.29 eV (31%) too low and the 3 recombinations 0.28 eV (22%) too high. In rev-vdW-DF2, 29 differences between them of over 0.2 eV (0.87 on average) were 58% off, and 86% had the right sign. So rev-vdW-DF2 missed our pass mark (0.2 eV and 25%, with differences under 50% off and 85% right in sign). RPBE met it. Trends between faces are barely tested. No measured case had a halogen, a precursor or a large ligand, or was on Mo or a silicide.", "In all 26 whole reactions that were checked against tabulated enthalpies (of metal halides, carbonyls and RuO₄), all four methods put the way from the gaseous precursor to the film too far uphill, by a mean 1.6 to 1.9 eV a molecule (47% to 57% of the mean size). Their spread doesn't show this error, and how it's shared among the steps is unknown.", "That check is of clean faces. Among spectators only two values were checked, water's binding among O on Ru and CO's barrier to burning among O on Rh (with 0.44 of a layer, against the measured 0.5), and the mean absolute error was 0.18 eV (20% of the mean size) in rev-vdW-DF2, 0.33 (37%) in r²SCAN+rVV10, 0.18 (21%) in optB88-vdW and 0.27 (30%) in RPBE. These are too few for a pass.", "A lower arrangement may exist. A fragment that is no step's reactant has seldom had such a start.", "Of 161 random states and tops on covered faces, a search twice as long from another seed found one lower by over 0.1 eV for 29 (18%), by 1.12 eV at most, and only a higher one for 25. It found one for 1 of the 2 that had none.", "In 14 random cases with no spin in the narrower cells, VASP's r²SCAN+rVV10 gave the saddles' heights over their two ends within 0.008 eV of this program's on average (1.0% of their mean size), and 0.04 eV at worst."], "outcome": "The top is a saddle that was converged on DFT's forces, with a negative curvature along its mode. DFT relaxations from its two sides gave the structures before and after it. Those could stop at 0.05 eV/Å, so either may be a shelf and no true minimum.", "top_above_the_reactants_eV": {"covered": {"rev-vdW-DF2": 0.42, "r²SCAN+rVV10": 0.49, "optB88-vdW": 0.46, "RPBE": 0.5, "range": "0.08 eV, 17% of their mean size (0.07 eV without RPBE)"}, "clean": {"rev-vdW-DF2": 0.45, "r²SCAN+rVV10": 0.55, "optB88-vdW": 0.45, "RPBE": 0.45}}, "top_above_the_free_molecule_eV": {"covered": {"rev-vdW-DF2": -0.73, "r²SCAN+rVV10": -0.76, "optB88-vdW": -0.75, "RPBE": -0.09, "range": "0.67 eV, 115% of their mean size (0.03 eV without RPBE)", "signs": "agree"}, "clean": {"rev-vdW-DF2": -1.25, "r²SCAN+rVV10": -1.41, "optB88-vdW": -1.2, "RPBE": -0.56}}, "top_above_the_products_eV": {"covered": {"rev-vdW-DF2": 0.38, "r²SCAN+rVV10": 0.61, "optB88-vdW": 0.3, "RPBE": 0.37, "range": "0.31 eV, 75% of their mean size (0.31 eV without RPBE)"}, "clean": {"rev-vdW-DF2": -0.2, "r²SCAN+rVV10": -0.22, "optB88-vdW": -0.19, "RPBE": -0.17}}, "reaction_energy_eV": {"covered": {"rev-vdW-DF2": 0.04, "r²SCAN+rVV10": -0.12, "optB88-vdW": 0.16, "RPBE": 0.14, "range": "0.28 eV, 243% of their mean size (0.28 eV without RPBE)", "signs": "differ"}, "clean": {"rev-vdW-DF2": 0.65, "r²SCAN+rVV10": 0.77, "optB88-vdW": 0.65, "RPBE": 0.62}}, "rise_of_the_top_from_the_clean_face_eV": {"rev-vdW-DF2": 0.52, "r²SCAN+rVV10": 0.65, "optB88-vdW": 0.45, "RPBE": 0.48, "range": "0.20 eV, 38% of their mean size (0.20 eV without RPBE)", "signs": "agree"}, "rates": {"about": "By transition-state theory, at kT/h over the highest in free energy of the top and the two sides, with no tunnelling, diffusion or count of equivalent paths. Where two fragments meet, a constant is per site, and is to be multiplied by both coverages. The adsorbate's atoms vibrate harmonically on a rigid slab, with imaginary modes and those under 50 cm⁻¹ raised to that, which understates the entropy of what is loosely bound. They leave out the layer's own vibrations and the entropy of its arrangements.", "°C": [200, 300, 400], "forward": {"rev-vdW-DF2_zero_point_change_to_the_top_eV": -0.05, "rev-vdW-DF2_prefactor_over_the_top_at_300_°C_per_s": "1.9e+12", "log10_rate_constant_per_s": {"rev-vdW-DF2": [8.3, 9.0, 9.6], "r²SCAN+rVV10": [7.6, 8.4, 9.0], "optB88-vdW": [7.9, 8.7, 9.2], "RPBE": [7.4, 8.3, 8.9], "range": [0.9, 0.7, 0.7], "range_without_RPBE": [0.7, 0.6, 0.6]}}, "backward": {"rev-vdW-DF2_zero_point_change_to_the_top_eV": -0.01, "rev-vdW-DF2_prefactor_over_the_top_at_300_°C_per_s": "7.4e+12", "log10_rate_constant_per_s": {"rev-vdW-DF2": [8.9, 9.6, 10.1], "r²SCAN+rVV10": [6.4, 7.6, 8.4], "optB88-vdW": [9.8, 10.3, 10.8], "RPBE": [9.0, 9.7, 10.2], "range": [3.4, 2.7, 2.4], "range_without_RPBE": [3.4, 2.7, 2.4]}}, "from_the_gas": {"about": "Of an ideal gas that is trapped at every collision, and then either leaves or takes this step, on 15 sites a nm².", "collisions_per_site_and_s_at_10_Pa": [11000.0, 9600.0, 8900.0], "log10_chance_per_collision": {"rev-vdW-DF2": [0.0, 0.0, -0.1], "r²SCAN+rVV10": [0.0, 0.0, -0.1], "optB88-vdW": [0.0, 0.0, -0.1], "RPBE": [-4.2, -4.2, -4.2], "range": [4.2, 4.2, 4.1], "range_without_RPBE": [0.0, 0.0, 0.0]}}}, "in_rev-vdW-DF2": {"apart": {"AlH(CH3)2*": "Al to 2 Al; H to 1 Al", "Al(CH3)2*": "Al to 5 Al", "H*": "H to 2 Al"}, "along_the_path": {"before": {"eV_against_the_top_on_the_structures_mesh": -0.41, "parting_Al1–H10_Å": 1.75, "bonded": "Al to 2 Al; H to 1 Al"}, "top": {"eV_against_the_top_on_the_structures_mesh": 0.0, "parting_Al1–H10_Å": 2.58, "bonded": "Al to 3 Al; H to 1 Al"}, "after": {"eV_against_the_top_on_the_structures_mesh": -0.04, "parting_Al1–H10_Å": 3.39, "bonded": "Al to 4 Al; H to 1 Al"}}, "at_the_top": {"bonds_to_the_slab_Å": {"Al1–Al(l)": [2.75, 2.95, 3.06], "H10–Al(l)": [1.64]}, "own_bonds_Å": {"Al1–C2": 1.98, "Al1–C6": 1.99}, "bader_charge_e": -0.59, "bader_charges_e": {"Al1": 1.58, "C2": -0.72, "C6": -0.71}, "work_function_eV": {"the_layer_alone": 4.35, "with_it": 4.43}, "wavenumbers_cm-1": "130i 60 85 93 113 133 144 158 196 304 465 541 577 595 631 648 709 1155 1161 1384 1387 1389 1396 1613 2916 2919 2987 2988 3003 3009", "structure_Å": "Al1 0.00 0.00 4.59; C2 -1.64 -0.04 5.71; H3 -1.57 0.78 6.45; H4 -1.68 -0.99 6.27; H5 -2.58 0.07 5.16; C6 1.69 0.38 5.57; H7 1.68 1.41 5.96; H8 2.62 0.25 4.99; H9 1.73 -0.31 6.43; H10 0.96 -2.39 4.72; Al(l) 1.34 -2.19 3.14; Al(l) 0.04 -0.01 1.85; Al(l) -1.52 -1.95 2.79"}}, "notes": ["Where a top lies below the reactants or the products, the barrier is only the rise to the higher of those."], "run_times": ["a search for a fragment's layers with the learned potential PET-MAD (114 atoms): 2,377 s on 16 vCPUs (AMD EPYC).", "anneals by molecular dynamics, and relaxations with a learned potential, and not DFT (108 atoms): 143 s on one shared H100.", "relaxations with a learned potential, and not DFT (108 atoms): 1 s on one shared H100.", "rev-vdW-DF2 relaxation of a slab in our DFT code, 2 runs (108 atoms): 69 to 71 s each on 16 vCPUs (AMD EPYC).", "rev-vdW-DF2 single point on a slab in our DFT code, with a search for lower electronic states, 4 runs (108 to 118 atoms): 64 to 701 s each on 16 vCPUs (AMD EPYC, Intel Xeon).", "a search for a fragment's poses with the learned potential PET-MAD (118 atoms): 846 s on 16 vCPUs (AMD EPYC).", "a search for a step's saddles with the learned potential PET-MAD (118 atoms): 937 s on 16 vCPUs (Intel Xeon).", "rev-vdW-DF2 search for a saddle and its ends in our DFT code, with the learned potential PET-MAD choosing the steps (118 atoms): 2,347 s on 16 vCPUs (Intel Xeon).", "r²SCAN+rVV10 single point on a slab in our DFT code, with a search for lower electronic states, 2 runs (108 to 118 atoms): 146 to 162 s each on 16 vCPUs (AMD EPYC).", "optB88-vdW single point on a slab in our DFT code, with a search for lower electronic states, 2 runs (108 to 118 atoms): 66 to 74 s each on 16 vCPUs (AMD EPYC, Intel Xeon).", "RPBE single point on a slab in our DFT code, with a search for lower electronic states, 2 runs (108 to 118 atoms): 37 to 95 s each on 16 vCPUs (AMD EPYC, Intel Xeon).", "rev-vdW-DF2 force constants of an adsorbate by finite differences in our DFT code, 2 runs (118 atoms): 659 to 889 s each on 16 vCPUs (Intel Xeon)."]}